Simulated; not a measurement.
{"series": "N(CH3)2* + O* → CH3NCH2* + OH*, on the clean faces of conductors", "what_changes": "the face", "about": "These values are gathered from the members' own records, and the series may have further members that aren't given here. A pair of members is compared in the methods that have both. The methods disagree on it if two put it in opposite orders, each by more than any stated margin, and it's otherwise too close to tell if one is within that margin. Signs are counted likewise. A percentage is null where the mean size is within the margin. Agreement between methods doesn't show that they're right.", "quantities": [{"quantity": "the reaction's energy, in eV", "methods_and_checks": ["Plane-wave PAW DFT. rev-vdW-DF2 made the structures and vibrations, from starts that learned potentials proposed, and r²SCAN+rVV10, optB88-vdW and RPBE are single points on those structures. optB88-vdW is close kin to rev-vdW-DF2, so their agreement shows little, and RPBE has no dispersion, so it binds large fragments too weakly. A star marks what is adsorbed. Each fragment is alone in its cell on a clean face, where a film that grows is crowded and rough. Energies are electronic, with no zero-point energy unless they say so. Against 9 binding energies of H, O and small molecules on Ru, Rh and Ir, derived from measurements, the mean absolute error was 0.33 eV (29% of the mean size) in rev-vdW-DF2, 0.49 (43%) in r²SCAN+rVV10, 0.33 (29%) in optB88-vdW and 0.29 (25%) in RPBE. In rev-vdW-DF2, all of them were too strong. RPBE's error is mostly that of NH₃ and two alkanes, which it binds too weakly or not at all. In rev-vdW-DF2, 7 differences between them of over 0.2 eV (0.61 on average) were 25% off, and 100% had the right sign. So rev-vdW-DF2 missed our pass mark (0.2 eV and 25%, with differences under 50% off and 85% right in sign). Trends between faces are barely tested. No measured case had a halogen, a precursor or a large ligand, or was on Mo or a compound."], "members": [{"member": "Cu(111)", "rev-vdW-DF2": -0.38, "r²SCAN+rVV10": -0.31, "optB88-vdW": -0.39, "RPBE": -0.54}, {"member": "Mo(110)", "rev-vdW-DF2": 0.32, "r²SCAN+rVV10": 0.26, "optB88-vdW": 0.42, "RPBE": 0.43}, {"member": "Ru(0001)", "rev-vdW-DF2": 0.36, "r²SCAN+rVV10": 0.44, "optB88-vdW": 0.4, "RPBE": 0.38}, {"member": "W(110)", "rev-vdW-DF2": 0.35, "r²SCAN+rVV10": 0.25, "optB88-vdW": 0.47, "RPBE": 0.44}], "agreement": {"margin": 0.05, "all methods but RPBE": {"on_each_member's_sign": {"agree": 4, "disagree": 0}, "on_each_pair's_order": {"agree": 3, "disagree": 1, "too_close_to_tell": 2}}, "all methods": {"on_each_member's_sign": {"agree": 4, "disagree": 0}, "on_each_pair's_order": {"agree": 3, "disagree": 1, "too_close_to_tell": 2}}, "r²SCAN+rVV10 against rev-vdW-DF2": {"on_each_member's_sign": {"agree": 4, "disagree": 0}, "on_each_pair's_order": {"agree": 3, "disagree": 0, "too_close_to_tell": 3}, "mean_difference": -0.0025, "mean_absolute_difference_as_percent_of_the_mean_size": 22.0, "mean_absolute_difference_in_changes_between_members_as_percent_of_their_mean_size": 29.8}, "optB88-vdW against rev-vdW-DF2": {"on_each_member's_sign": {"agree": 4, "disagree": 0}, "on_each_pair's_order": {"agree": 3, "disagree": 0, "too_close_to_tell": 3}, "mean_difference": 0.0625, "mean_absolute_difference_as_percent_of_the_mean_size": 19.1, "mean_absolute_difference_in_changes_between_members_as_percent_of_their_mean_size": 20.0}, "RPBE against rev-vdW-DF2": {"on_each_member's_sign": {"agree": 4, "disagree": 0}, "on_each_pair's_order": {"agree": 3, "disagree": 0, "too_close_to_tell": 3}, "mean_difference": 0.015, "mean_absolute_difference_as_percent_of_the_mean_size": 27.0, "mean_absolute_difference_in_changes_between_members_as_percent_of_their_mean_size": 39.1}}}, {"quantity": "the barrier, as the rise from the reactants to the highest of them, the top and the products, in eV", "methods_and_checks": ["Plane-wave PAW DFT. rev-vdW-DF2 made the structures and vibrations, from starts that learned potentials proposed, and r²SCAN+rVV10, optB88-vdW and RPBE are single points on those structures. optB88-vdW is close kin to rev-vdW-DF2, so their agreement shows little, and RPBE has no dispersion, so it binds large fragments too weakly. A star marks what is adsorbed. Each fragment is alone in its cell on a clean face, where a film that grows is crowded and rough. Energies are electronic, with no zero-point energy unless they say so. Against 15 barriers of small molecules on Ru, Rh, Ir and NiAl, derived from measurements (three are those of functionals that match molecular beams, one of them RPBE), the mean absolute error was 0.41 eV (46% of the mean size) in rev-vdW-DF2, 0.50 (55%) in r²SCAN+rVV10, 0.35 (39%) in optB88-vdW and 0.16 (18%) in RPBE. On average rev-vdW-DF2 put the 7 from the gas 0.56 eV (77%) too low, the 5 splittings on the surface 0.29 eV (31%) too low and the 3 recombinations 0.28 eV (22%) too high. In rev-vdW-DF2, 29 differences between them of over 0.2 eV (0.87 on average) were 58% off, and 86% had the right sign. So rev-vdW-DF2 missed our pass mark (0.2 eV and 25%, with differences under 50% off and 85% right in sign). RPBE met it. Trends between faces are barely tested. No measured case had a halogen, a precursor or a large ligand, or was on Mo or a silicide."], "members": [{"member": "Cu(111)", "rev-vdW-DF2": 0.78, "r²SCAN+rVV10": 0.97, "optB88-vdW": 0.8, "RPBE": 0.71}, {"member": "Mo(110)", "rev-vdW-DF2": 1.34, "r²SCAN+rVV10": 1.39, "optB88-vdW": 1.43, "RPBE": 1.44}, {"member": "Ru(0001)", "rev-vdW-DF2": 1.37, "r²SCAN+rVV10": 1.44, "optB88-vdW": 1.45, "RPBE": 1.44}, {"member": "W(110)", "rev-vdW-DF2": 1.31, "r²SCAN+rVV10": 1.38, "optB88-vdW": 1.4, "RPBE": 1.4}], "agreement": {"margin": 0.05, "all methods but RPBE": {"on_each_member's_sign": {"agree": 4, "disagree": 0}, "on_each_pair's_order": {"agree": 3, "disagree": 0, "too_close_to_tell": 3}}, "all methods": {"on_each_member's_sign": {"agree": 4, "disagree": 0}, "on_each_pair's_order": {"agree": 3, "disagree": 0, "too_close_to_tell": 3}}, "r²SCAN+rVV10 against rev-vdW-DF2": {"on_each_member's_sign": {"agree": 4, "disagree": 0}, "on_each_pair's_order": {"agree": 4, "disagree": 0, "too_close_to_tell": 2}, "mean_difference": 0.095, "mean_absolute_difference_as_percent_of_the_mean_size": 7.9, "mean_absolute_difference_in_changes_between_members_as_percent_of_their_mean_size": 23.3}, "optB88-vdW against rev-vdW-DF2": {"on_each_member's_sign": {"agree": 4, "disagree": 0}, "on_each_pair's_order": {"agree": 3, "disagree": 0, "too_close_to_tell": 3}, "mean_difference": 0.07, "mean_absolute_difference_as_percent_of_the_mean_size": 5.8, "mean_absolute_difference_in_changes_between_members_as_percent_of_their_mean_size": 12.2}, "RPBE against rev-vdW-DF2": {"on_each_member's_sign": {"agree": 4, "disagree": 0}, "on_each_pair's_order": {"agree": 3, "disagree": 0, "too_close_to_tell": 3}, "mean_difference": 0.0475, "mean_absolute_difference_as_percent_of_the_mean_size": 6.9, "mean_absolute_difference_in_changes_between_members_as_percent_of_their_mean_size": 29.4}}}]}